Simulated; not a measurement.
{"formula": "La6Te3SeS2", "space_group": "C2/m", "property": "plasma frequency and Fermi velocity", "method": {"name": "r²SCAN+rVV10", "program": "The DFT code and BoltzTraP2 26.3.1", "known_error": "In our tests on 28 metals, its plasma frequencies missed the measured ones by 13% in the median and were mostly too high, most of all in the magnets Fe and FeSn, at 1.7 and 2.6 times the measured."}, "notes": ["BoltzTraP2 interpolated the bands from 1241 irreducible k-points. The sums over the Fermi surface are at 300 K, without spin–orbit coupling. The plasma frequency is Drude's, unscreened. All electrons are taken to have one mean free path λ, which isn't calculated. Correlations that make electrons heavier are left out."], "values": {"plasma_frequency_eV": 2.39, "rms_fermi_velocity_1e5_m_per_s": 4.37, "resistivity_times_mean_free_path_1e-16_ohm_m2": 39.7, "lowest_plasma_frequency_eV": 1.26, "highest_plasma_frequency_eV": 2.82, "resistivity_times_mean_free_path_along_best_axis_1e-16_ohm_m2": 29.3, "resistivity_times_mean_free_path_along_worst_axis_1e-16_ohm_m2": 122}, "structure": {"cell": {"a": 7.536, "b": 13.052, "c": 7.701, "beta": 109.03}, "sites": [["La", "4i", 0.2294, 0, 0.7126], ["La", "8j", 0.2424, 0.3292, 0.715], ["Te", "2a", 0, 0, 0], ["Te", "4g", 0, 0.3363, 0], ["Se", "2d", 0, 0.5, 0.5], ["S", "4h", 0, 0.1671, 0.5]], "relaxed_in": "r²SCAN+rVV10", "starting_structure": "a calculated one from the Alexandria database"}, "ground_state": {"method": "r²SCAN+rVV10", "program": "dft", "energy_above_hull_meV_per_atom": 3, "magnetic_order": "none"}, "notes_on_the_results": {"notes": ["The plasma frequency is 2.82 eV along b, 2.74 along a and 1.26 normal to the ab plane, with a root mean square of 2.39. On their own k-mesh, these sums have 0.34 states per eV and atom at the Fermi level.", "The resistivity times λ is 29.3 × 10⁻¹⁶ Ω m² along b, 30.0 along a and 122 normal to the ab plane, with a harmonic mean of 39.7."]}, "run_times": {"this_property": ["r²SCAN+rVV10 single point with band energies, 7 runs (12 atoms, 135 k-points): from 20 s (bands at 68 k-points) to 3.8 min (bands at 1,241 k-points) on 16 vCPUs, summing to 7.1 min.", "BoltzTraP2, band interpolation and Boltzmann transport, 4 runs (12 atoms, 7 bands): from 3 s (68 irreducible k-points) to 10 s (1,241 irreducible k-points) on 4 vCPUs (AMD EPYC), summing to 22 s.", "Together these used 1.9 vCPU-hours."]}}